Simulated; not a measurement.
{"series": "Exchange of hydroxide, oxide or water for Cl⁻, and a proton, to give Pt(IV) with 4 × chloride, at a net charge of q", "what_changes": "the net charge q, by protons", "about": "These values are gathered from the members' own records, and the series may have further members that aren't given here. A pair of members is compared in the methods that have both. The methods disagree on it if two put it in opposite orders, each by more than any stated margin, and it's otherwise too close to tell if one is within that margin. Signs are counted likewise. A percentage is null where the mean size is within the margin. Agreement between methods doesn't show that they're right.", "quantities": [{"quantity": "log₁₀ K of exchange, with 12 outer waters", "methods_and_checks": ["Single points in def2-TZVPD and SMD water, with any CCSD(T) in a local approximation (DLPNO) and near its basis limit, on B3LYP-D4's structures and vibrations of the lowest forms that a learned potential proposed, at 25 °C. Any CCSD(T) has ωB97M-V's outer waters. All methods share their arrangements, which scatter by about 6 kJ/mol a solute, so small differences between members may be chance. We found too few measured constants of this sort to check it. As a rough guide, this is the check of our binding constants. Against 553 binding constants that were measured, or follow from measured constants, ωB97M-V's values with 12 outer waters were 2.5 powers of ten off on average (50% of their mean size), with a mean error of +1.8."], "members": [{"member": "q = 0", "note": "[PtCl₃(OH)(H₂O)₂] + Cl⁻ + H⁺ ⇌ [PtCl₄(H₂O)₂] + H₂O.", "ωB97M-V": 3.8, "PBE0-D3(BJ)": 2.9, "r²SCAN-D4": 1.6, "CCSD(T)": 6.0}, {"member": "q = −2", "note": "[PtCl₃(OH)₃]²⁻ + Cl⁻ + H⁺ ⇌ [PtCl₄(OH)₂]²⁻ + H₂O.", "ωB97M-V": 6.2, "PBE0-D3(BJ)": 5.3, "r²SCAN-D4": 3.7, "CCSD(T)": 8.2}], "agreement": {"margin": 0.5, "all methods": {"on_each_member's_sign": {"agree": 2, "disagree": 0}, "on_each_pair's_order": {"agree": 1, "disagree": 0}}, "PBE0-D3(BJ) against ωB97M-V": {"on_each_member's_sign": {"agree": 2, "disagree": 0}, "on_each_pair's_order": {"agree": 1, "disagree": 0}, "mean_difference": -0.9, "mean_absolute_difference_as_percent_of_the_mean_size": 18.0, "mean_absolute_difference_in_changes_between_members_as_percent_of_their_mean_size": 0.0}, "r²SCAN-D4 against ωB97M-V": {"on_each_member's_sign": {"agree": 2, "disagree": 0}, "on_each_pair's_order": {"agree": 1, "disagree": 0}, "mean_difference": -2.35, "mean_absolute_difference_as_percent_of_the_mean_size": 47.0, "mean_absolute_difference_in_changes_between_members_as_percent_of_their_mean_size": 12.5}, "CCSD(T) against ωB97M-V": {"on_each_member's_sign": {"agree": 2, "disagree": 0}, "on_each_pair's_order": {"agree": 1, "disagree": 0}, "mean_difference": 2.1, "mean_absolute_difference_as_percent_of_the_mean_size": 42.0, "mean_absolute_difference_in_changes_between_members_as_percent_of_their_mean_size": 8.3}}}, {"quantity": "log₁₀ K of exchange, with no outer waters", "methods_and_checks": ["Single points in def2-TZVPD and SMD water, with any CCSD(T) in a local approximation (DLPNO) and near its basis limit, on B3LYP-D4's structures and vibrations of the lowest forms that a learned potential proposed, at 25 °C. Each species' form was chosen by ωB97M-V, allowing for outer waters, and so needn't be its lowest without them, or in another method. We found too few measured constants of this sort to check it. As a rough guide, this is the check of our binding constants. Against 553 binding constants that were measured, or follow from measured constants, ωB97M-V's values with no outer waters were 9.3 powers of ten off on average (185% of their mean size), with a mean error of +9.3."], "members": [{"member": "q = 0", "note": "[PtCl₃(OH)(H₂O)₂] + Cl⁻ + H⁺ ⇌ [PtCl₄(H₂O)₂] + H₂O.", "ωB97M-V": 9.3, "PBE0-D3(BJ)": 12.5, "r²SCAN-D4": 10.6, "LC-ωPBE-D3(BJ)": 12.4, "CCSD(T)": 13.2}, {"member": "q = −2", "note": "[PtCl₃(OH)₃]²⁻ + Cl⁻ + H⁺ ⇌ [PtCl₄(OH)₂]²⁻ + H₂O.", "ωB97M-V": 12.4, "PBE0-D3(BJ)": 15.8, "r²SCAN-D4": 14.0, "LC-ωPBE-D3(BJ)": 15.4, "CCSD(T)": 15.9}], "agreement": {"margin": 0.5, "all methods": {"on_each_member's_sign": {"agree": 2, "disagree": 0}, "on_each_pair's_order": {"agree": 1, "disagree": 0}}, "PBE0-D3(BJ) against ωB97M-V": {"on_each_member's_sign": {"agree": 2, "disagree": 0}, "on_each_pair's_order": {"agree": 1, "disagree": 0}, "mean_difference": 3.3, "mean_absolute_difference_as_percent_of_the_mean_size": 30.4, "mean_absolute_difference_in_changes_between_members_as_percent_of_their_mean_size": 6.5}, "r²SCAN-D4 against ωB97M-V": {"on_each_member's_sign": {"agree": 2, "disagree": 0}, "on_each_pair's_order": {"agree": 1, "disagree": 0}, "mean_difference": 1.45, "mean_absolute_difference_as_percent_of_the_mean_size": 13.4, "mean_absolute_difference_in_changes_between_members_as_percent_of_their_mean_size": 9.7}, "LC-ωPBE-D3(BJ) against ωB97M-V": {"on_each_member's_sign": {"agree": 2, "disagree": 0}, "on_each_pair's_order": {"agree": 1, "disagree": 0}, "mean_difference": 3.05, "mean_absolute_difference_as_percent_of_the_mean_size": 28.1, "mean_absolute_difference_in_changes_between_members_as_percent_of_their_mean_size": 3.2}, "CCSD(T) against ωB97M-V": {"on_each_member's_sign": {"agree": 2, "disagree": 0}, "on_each_pair's_order": {"agree": 1, "disagree": 0}, "mean_difference": 3.7, "mean_absolute_difference_as_percent_of_the_mean_size": 34.1, "mean_absolute_difference_in_changes_between_members_as_percent_of_their_mean_size": 12.9}}}, {"quantity": "the product's shortest bond from the centre to that ligand, in Å", "methods_and_checks": ["B3LYP-D4 in C-PCM water, with no outer waters. Each species' form was chosen by ωB97M-V, allowing for outer waters, and so needn't be its lowest without them, or in another method."], "members": [{"member": "q = 0", "note": "In [PtCl₄(H₂O)₂].", "B3LYP-D4": 2.296}, {"member": "q = −2", "note": "In [PtCl₄(OH)₂]²⁻.", "B3LYP-D4": 2.372}]}]}